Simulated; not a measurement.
{"formula": "Rb2ThCl8", "space_group": "C2/m", "property": "refractive index and optical absorption", "method": {"name": "r²SCAN+rVV10 by independent particles, moved to HSE06's gap, without excitons, local fields, phonons or spin–orbit coupling", "program": "dft", "known_error": "In our tests on 54 crystals with direct gaps over 1.2 eV, it missed the refractive index measured below the gap by 3% on average, while Abbe numbers were about a quarter too high, and absorption near the edge was often only half the measured."}, "notes": ["Local fields, which are strong in a molecule or a molecular ion, would lower the index most along its bonds, and can halve the birefringence.", "The onsets rest on HSE06's gap, which is too narrow in such halides, and leave out excitons, which lower a real edge and so take back part of that error. In our tests on five, that gap lay from 1.5 eV under the measured edge of absorption to 0.3 above it.", "Coordinates of k are in the reciprocal axes of the conventional cell.", "The remaining notes are on the crystal's structure and ground state.", "The gap of a halide in r²SCAN+rVV10 is typically 25 to 35% too narrow, by our tests."], "caution": "The crystal's structure or ground state is in some doubt; see the notes after the results.", "values": {"refractive_index_at_long_wavelengths": 1.69, "electronic_permittivity": 2.86, "refractive_index_at_589_nm": 1.73, "refractive_index_at_589_nm_by_polarisation": {"along b": 1.62, "at 15° from a": 1.64, "at 38° from c": 1.91}, "birefringence_at_long_wavelengths": 0.248, "birefringence_at_589_nm": 0.288, "abbe_number": 28, "onset_of_direct_absorption_at_1_per_μm_eV": 4.48, "onset_above_band_gap_eV": 0.13, "onset_of_direct_absorption_at_10_per_μm_eV": 4.72, "direct_absorption_at_589_nm_per_μm": 0, "efficiency_of_an_ideal_solar_cell_0.5_μm_thick_by_direct_absorption_percent": 0.0}, "structure": {"cell": {"a": 10.344, "b": 9.219, "c": 8.367, "beta": 112.86}, "sites": [["Rb", "4i", 0.2398, 0, 0.6218], ["Th", "2a", 0, 0, 0], ["Cl", "4i", 0.2634, 0, 1.0122], ["Cl", "4i", 0.4291, 0, 0.3733], ["Cl", "8j", 0.0706, 0.1938, 0.2618]], "relaxed_in": "r²SCAN+rVV10", "starting_structure": "a calculated one from the Alexandria database"}, "ground_state": {"method": "r²SCAN+rVV10", "program": "dft", "energy_above_hull_meV_per_atom": 73, "magnetic_order": "none"}, "notes_on_the_results": {"notes": ["Every transition is moved up by 1.15 eV, which makes the least direct gap 4.35 eV, as in HSE06. That is also its band gap.", "The transition across r²SCAN+rVV10's least direct gap, at the zone-boundary point k = (0, 0, 0.5), is forbidden or nearly so: its Kane energy 2|p|²/m is under 0.01 eV. The first transition at that point whose mean Kane energy is 1 eV or more lies 0.82 eV higher.", "Some polarisation reaches 1 per μm at 4.46 eV, and each has done so by 5.31 eV. But they don't all reach it at once until 6.21 eV.", "Up to 11 eV, the mean ε₂, smoothed by 0.1 eV, has 6 peaks, of which the lowest in energy and the most prominent are 3.7 at 5.1 eV, 1.7 at 7.0 eV, 3.7 at 7.9 eV and 3.4 at 9.5 eV.", "The remaining notes are on the crystal's structure and ground state.", "The crystal's relaxation moved far from the starting structure."]}, "run_times": {"this_property": ["HSE06 single point with band energies (11 atoms, 12 k-points, bands at 3 k-points): 16 s on 16 vCPUs (Intel Xeon).", "r²SCAN+rVV10 single point with independent-particle optics (11 atoms, 45 k-points, 119 bands, k·p interpolation between the k-points): 68 s on 4 vCPUs (Intel Xeon).", "r²SCAN+rVV10 single point with independent-particle optics (11 atoms, 45 k-points, 1 k-point for the optics, 38 empty bands): 44 s on 4 vCPUs (Intel Xeon).", "Together these used 12 vCPU-minutes."]}}